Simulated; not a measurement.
{"fragment": "CN", "formula": "CN", "covered_by": "N*, 4 in the cell, or 3.9 a nm²", "face": "Ru(0001)", "about": "Part of a network of reactions for the thermal atomic layer deposition of Ru on itself. The slab was cut from the crystal at rev-vdW-DF2's lattice (a = 2.711, c = 4.276 Å), and is 6.4 Å thick, with its lowest 50% of atoms held. In rev-vdW-DF2's tests of this slab with Cl, CO and an adatom, a finer k-mesh than the energies' moved an energy of adsorption by up to 0.01 eV (0.5%), a wider cell (where the site was the same) by 0.01 eV (0.6%), and more held layers by 0.07 eV (3.3%), where the percentages are of those energies' mean size.", "method": "Plane-wave PAW DFT in our DFT code. rev-vdW-DF2 made the structures and vibrations, from starts that learned potentials proposed, and r²SCAN+rVV10, optB88-vdW and RPBE are single points on those structures. optB88-vdW is close kin to rev-vdW-DF2, so their agreement shows little. RPBE has no dispersion, so it binds large fragments too weakly, to the slab and to each other. A star marks what is adsorbed. Energies are electronic, with no zero-point energy unless they say so. PET-MAD ran with D3 dispersion. The slab is Ru64, with its lowest 32 atoms held, in a cell of 1.02 nm² by 22.5 Å, with a dipole correction. Its k-mesh is 2×2 shifted for structures and 3×3 shifted for energies, which are extrapolated from a Gaussian smearing of 0.2 eV. Each energy had a search for lower electronic states. rev-vdW-DF2's also tested for a magnet, and the other methods have spin only where it found one. In a bond or a structure the slab's atoms are marked (s) and the layer's (l), and z is from the slab's highest atom under the layer alone. Atoms count as bonded within 1.22 times the sum of their covalent radii plus 0.1 Å, and hollows of different stacking aren't told apart. Wavenumbers are with the slab held still, so by the reduced mass the stretch of a bond to one of its atoms is too low, by up to about half where that atom is much the lighter. The layer is held still too, so the stretch of a heavy atom's bond to one of its light atoms can be several times too low. The layer's copies are spectators, and whatever the equation names is added to them. Every structure has that same count, which stay whole on the slab but are arranged anew, and its energy is taken against the layer alone, as its own search arranged it, which needn't be the lowest way. What is added can squeeze the spectators into the rest of a small cell, which can cost more than on a wide face at this coverage. Only a metal atom that is added, bare or in a complex, may bond to spectators, and not if one of its ligands is their like. Any other bond to one counts as another species, and so as another step. Whether such a layer would form, or last at a process's temperature, isn't tested here.", "the_layer_alone_in_rev-vdW-DF2": {"copies_by_their_bonds": {"N to 3 Ru": 4}}, "known_errors": ["Against 9 binding energies of H, O and small molecules on Ru, Rh and Ir, derived from measurements, the mean absolute error was 0.33 eV (29% of the mean size) in rev-vdW-DF2, 0.49 (43%) in r²SCAN+rVV10, 0.33 (29%) in optB88-vdW and 0.29 (25%) in RPBE. In rev-vdW-DF2, all of them were too strong. RPBE's error is mostly that of NH₃ and two alkanes, which it binds too weakly or not at all. In rev-vdW-DF2, 7 differences between them of over 0.2 eV (0.61 on average) were 25% off, and 100% had the right sign. So rev-vdW-DF2 missed our pass mark (0.2 eV and 25%, with differences under 50% off and 85% right in sign). Trends between faces are barely tested. No measured case had a halogen, a precursor or a large ligand, or was on Mo or a compound.", "That check is of clean faces. Among spectators only two values were checked, water's binding among O on Ru and CO's barrier to burning among O on Rh (with 0.44 of a layer, against the measured 0.5), and the mean absolute error was 0.18 eV (20% of the mean size) in rev-vdW-DF2, 0.33 (37%) in r²SCAN+rVV10, 0.18 (21%) in optB88-vdW and 0.27 (30%) in RPBE. These are too few for a pass.", "A lower arrangement may exist. A fragment that is no step's reactant has seldom had such a start.", "Of 161 random states and tops on covered faces, a search twice as long from another seed found one lower by over 0.1 eV for 29 (18%), by 1.12 eV at most, and only a higher one for 25. It found one for 1 of the 2 that had none.", "In 14 random cases with no spin in the narrower cells, VASP's r²SCAN+rVV10 gave the saddles' heights over their two ends within 0.008 eV of this program's on average (1.0% of their mean size), and 0.04 eV at worst."], "search": "The learned potential PET-MAD relaxed 56 starts, and then 32 changes to the lowest. Another learned potential relaxed the lowest again. DFT relaxed 5 of the proposed structures.", "reaction": "CH4(g) + NH3(g) → CN* + 3.5 H2(g)", "its_energy_eV": {"covered": {"rev-vdW-DF2": 2.25, "r²SCAN+rVV10": 2.41, "optB88-vdW": 2.24, "RPBE": 2.89, "range": "0.65 eV, 27% of their mean size (0.17 eV without RPBE)", "signs": "agree"}, "clean": {"rev-vdW-DF2": 1.68, "r²SCAN+rVV10": 1.82, "optB88-vdW": 1.68, "RPBE": 2.3}}, "rise_from_the_clean_face_eV": {"rev-vdW-DF2": 0.57, "r²SCAN+rVV10": 0.59, "optB88-vdW": 0.56, "RPBE": 0.59, "range": "0.03 eV, 5% of their mean size (0.03 eV without RPBE)", "signs": "agree"}, "in_rev-vdW-DF2": {"bonded": "C to 3 Ru; N to 2 Ru", "bonded_on_the_clean_face": "C to 3 Ru; N to 2 Ru", "bonds_to_the_slab_Å": {"C1–Ru(s)": [1.98, 2.3, 2.3], "N2–Ru(s)": [2.35, 2.35]}, "own_bonds_Å": {"C1–N2": 1.23}, "bader_charge_e": -0.64, "bader_charges_e": {"C1": 0.47, "N2": -1.11}, "work_function_eV": {"the_layer_alone": 5.59, "with_it": 5.79}, "wavenumbers_cm-1": "184 188 317 318 458 1709", "to_the_nearest_spectators_Å": ["N2–N(l) 3.07", "N2–N(l) 3.08", "C1–N(l) 3.91"], "structure_Å": "C1 0.00 0.00 1.52; N2 0.98 -0.57 1.98; Ru(s) -1.02 0.59 -0.07; Ru(s) 0.33 -1.72 0.03; Ru(s) 1.66 0.57 0.03; N(l) 0.32 -3.42 1.04; N(l) 3.12 1.43 1.04; N(l) -1.03 3.74 1.02"}, "run_times": ["a search for a fragment's layers with the learned potential PET-MAD (84 atoms): 798 s on 16 vCPUs (AMD EPYC).", "anneals by molecular dynamics, and relaxations with a learned potential, and not DFT (68 atoms): 113 s on one shared H100.", "relaxations with a learned potential, and not DFT, 2 runs (68 to 70 atoms): 1 s each on one shared H100.", "rev-vdW-DF2 relaxation of a slab in our DFT code, 10 runs (68 to 70 atoms): 31 to 181 s each on 16 vCPUs (AMD EPYC, Intel Xeon).", "rev-vdW-DF2 single point on a slab in our DFT code, with a search for lower electronic states, 3 runs (68 to 70 atoms): 22 to 355 s each on 16 vCPUs (AMD EPYC, Intel Xeon).", "a search for a fragment's poses with the learned potential PET-MAD (66 atoms): 95 s on 16 vCPUs (AMD EPYC).", "a search for a fragment's poses among spectators with the learned potential PET-MAD (70 atoms): 118 s on 16 vCPUs (AMD EPYC).", "r²SCAN+rVV10 single point on a slab in our DFT code, with a search for lower electronic states, 2 runs (68 to 70 atoms): 116 to 539 s each on 16 vCPUs (AMD EPYC, Intel Xeon).", "optB88-vdW single point on a slab in our DFT code, with a search for lower electronic states, 2 runs (68 to 70 atoms): 35 to 106 s each on 16 vCPUs (AMD EPYC, Intel Xeon).", "RPBE single point on a slab in our DFT code, with a search for lower electronic states, 2 runs (68 to 70 atoms): 26 to 40 s each on 16 vCPUs (AMD EPYC).", "rev-vdW-DF2 force constants of an adsorbate by finite differences in our DFT code (70 atoms): 474 s on 16 vCPUs (Intel Xeon)."]}